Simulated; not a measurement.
{"formula": "LaAs2", "space_group": "P2_1/c", "property": "point defect", "of": {"defect": "C on As's site", "site": ["As", "4e", 0.284, 0.6228, 0.4506]}, "method": {"name": "r²SCAN+rVV10 supercell at one k-point, searched from several starting structures in PBEsol, corrected for its size, and set against HSE06's band edges", "program": "VASP 6.6.1, with our DFT code for the band edges and the permittivity, and pydefect 0.10.1 for the correction", "known_error": "Twenty-four acceptors' levels were 0.26 eV from measured ones on average, and mostly too deep; formation energies were 0.5 eV off for Schottky and Frenkel pairs, nearly all in halides, and a like calculation of neutral oxygen vacancies was 0.8 eV off."}, "caution": "Some of these results are doubtful; see the notes after them.", "values": {"host_band_gap_eV": 0.4, "stable_charges": [1, 0, -1], "transition_levels": [{"charges": "+1/0", "above_valence_band_eV": 0.12, "below_conduction_band_eV": 0.28}, {"charges": "0/-1", "above_valence_band_eV": 0.22, "below_conduction_band_eV": 0.18}], "formation_energy_with_fermi_level_at_valence_band_top_eV": {"+1": 3.53, "0": 3.65, "-1": 3.87}, "formation_energy_with_fermi_level_in_mid_gap_eV": 3.65, "growth_for_these_energies": {"favours_the_defect": "most", "chemical_potentials_from_elements_at_0_K_eV": {"C": 0.0, "As": -0.09}, "in_equilibrium_with": ["elemental C", "solid LaAs from the Materials Project"]}, "unpaired_electrons": {"+1": 0, "0": 1, "-1": 0}, "capture_of_a_carrier": {"charge_before": -1, "captures": "hole", "zero_phonon_line_eV": 0.22, "relaxation_energy_eV": 0.14, "mean_phonon_energy_meV": 18, "huang_rhys_factor": 7.8, "classical_barrier_to_nonradiative_capture_eV": 0.01, "emission_peak_if_radiative_eV": null, "emission_width_at_300_K_eV": null}}, "structure": {"cell": {"a": 4.24, "b": 6.935, "c": 10.683, "beta": 106.6}, "sites": [["La", "4e", 0.0877, 0.1847, 0.361], ["As", "4e", 0.284, 0.6228, 0.4506], ["As", "4e", 0.4649, 0.15, 0.6704]], "relaxed_in": "r²SCAN+rVV10", "starting_structure": "a calculated one from the Materials Project"}, "ground_state": {"method": "r²SCAN+rVV10", "program": "our DFT code", "energy_above_hull_meV_per_atom": 0, "magnetic_order": "none"}, "notes_on_the_results": {"notes": ["Charges from +1 to −1 were calculated, in a supercell of 48 atoms whose images lie 11.0 Å apart. There, at one mean-value k-point, away from Γ, VASP relaxed ten defect structures with PBEsol, and then, with r²SCAN+rVV10, the best at each charge that the defect held. A relaxation stops, often at its first step in the second functional, once it is predicted to gain under 4 meV more in the first or 8 meV in the second, and that gain is counted. One that runs out of steps may have up to 50 meV left. The size correction (after Kumagai and Oba) uses a static permittivity of 19 to 27 by axis. Of two sites it is on the one that is lowest at a charge of −1, by 0.29 eV in PBEsol. Its other charges were started only there, and on another site its levels may differ.", "Aligned by the mean electrostatic potential, HSE06's valence-band top lies 0.06 eV below r²SCAN+rVV10's, and its conduction-band bottom 0.06 eV above r²SCAN+rVV10's, whose gap is 0.28 eV with the supercell's settings. Unless it is said below, a deep level stays put while those edges move, so its depth changes by that edge's shift.", "At a charge of −1, it has 2 As at 1.99 to 2.02 Å, where As had 2 As at 2.46 to 2.50 Å, and lies 0.6 Å off the site. At a charge of 0, with one unpaired electron and 39% of the atoms' spin on one C, it has 2 As at 1.97 Å, where As had 2 As at 2.46 to 2.50 Å, and lies 0.6 Å off the site. At a charge of +1, it has 2 As at 1.93 Å, where As had 2 As at 2.46 to 2.50 Å, and lies 0.8 Å off the site.", "At a charge of −1 the defect can capture a hole from the valence-band top, which frees 0.22 eV. The atoms then move, by 2.7 amu^½ Å in mass-weighted distance, and give 0.14 eV to phonons, so the emission peaks at 0.07 eV. Of that relaxation, 0.03 eV is the correction for the cell's size, mostly for the ions' polarisation beyond it. The motion and its forces are only those within the cell. By the forces that set off that motion, the phonons' mean energy is 18 meV, and so the Huang–Rhys factor is 7.8. That makes the band 0.12 eV wide at half its height in the cold, and 0.21 eV at 300 K. The two states' parabolas cross 0.01 eV up, which is the classical barrier to capture without light. Any error in HSE06's gap passes into these energies. Stiff modes rule the phonons' mean energy, so the Huang–Rhys factor is a lower bound. By these energies so much of what the capture frees goes to phonons that it would hardly give light, so its peak and width are only for information. In our tests in GaN, this method's emission peaks were 0.15 to 0.9 eV too low.", "Much of the conduction-band bottom lies on La, whose 4f levels r²SCAN+rVV10 misplaces, so the defect's levels are less sure than usual.", "The charge 0 is stable by only 0.05 eV, which is within this method's error, so it may not be stable at all. Only the nearest neighbours are listed, so longer bonds may be left out.", "The remaining notes are on the crystal's structure and ground state.", "In r²SCAN+rVV10, a gap as narrow as this crystal's is often half the real one, or less."]}, "run_times": {"this_property": ["Our DFT code, r²SCAN single point, 2 runs (12 atoms): 11 s (36 k-points) and 24 s (126 k-points) on 4 vCPUs (AMD EPYC).", "Our DFT code, r²SCAN single point with band energies, 2 runs (12 atoms, 72 k-points): 12 s (bands at 47 k-points) and 20 s (bands at 157 k-points) on 16 vCPUs (AMD EPYC).", "Our DFT code, r²SCAN single point with band energies (12 atoms, 72 k-points, bands at 10 k-points): 15 s on 4 vCPUs (AMD EPYC).", "Our DFT code, HSE06 single point with band energies (12 atoms, 48 k-points, bands at 7 k-points): 5.4 min on 16 vCPUs (Intel Xeon).", "Our DFT code, r²SCAN single point with band energies (12 atoms, 72 k-points, bands at 4 k-points): 26 s on 4 vCPUs (Intel Xeon).", "Our DFT code, r²SCAN DFPT Γ-point phonons, permittivity and Born charges with their ground state (12 atoms, 72 k-points, further k-points of its own for the field's response): 2.4 min on 16 vCPUs (Intel Xeon).", "pydefect, finite-size charge corrections, 10 runs: 2 s each on 4 vCPUs (AMD EPYC), summing to 20 s.", "Its runs, timed or not, include those on the perfect crystal, and any on an element, but not those behind its hull of competing phases."]}}